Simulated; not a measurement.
{"formula": "Sr3SbSe4", "space_group": "I4/mmm", "property": "Mössbauer parameters", "of": {"nucleus": "121Sb"}, "method": {"name": "r²SCAN+rVV10", "program": "dft", "known_error": "In our tests its isomer shifts missed 16 measured ones by 0.5 mm/s on average, and its quadrupole couplings missed 83 measured ones of various elements, three of them Sb's, by 10% in the median."}, "notes": ["The parameters are for atoms at rest. Velocities are for the γ ray of 37.13 keV. The coupling is eQVzz, for the ground level's tabulated quadrupole moment Q of −543 mb (Stone, IAEA, INDC(NDS)-0833, 2021).", "The isomer shift is against InSb, from the density at the nucleus by a straight line that is fitted to the measured shifts of 16 sites. In our tests that line put InSb itself at +0.47 mm/s, and not at zero. How well it ranks similar crystals hasn't been tested.", "Spin–orbit coupling is left out, which can move the gradients at and beside Sb. In our tests it moved some heavy elements' by next to nothing, and Bi's in Bi₂Se₃ by over half."], "values": {"sites": {"Sb": {"isomer_shift_mm_per_s": -6.13, "quadrupole_coupling_mm_per_s": -17.73, "Vzz_1e21_V_per_m2": 40.4, "asymmetry": 0, "Vzz_axis": "along c (towards a neighbouring Se)"}}}, "structure": {"cell": {"a": 6.218, "c": 12.221}, "sites": [["Sr", "2a", 0, 0, 0], ["Sr", "4d", 0, 0.5, 0.25], ["Sb", "2b", 0, 0, 0.5], ["Se", "4c", 0, 0.5, 0], ["Se", "4e", 0, 0, 0.2573]], "relaxed_in": "r²SCAN+rVV10", "starting_structure": "a calculated one from the Alexandria database"}, "ground_state": {"method": "r²SCAN+rVV10", "program": "dft", "energy_above_hull_meV_per_atom": 102, "magnetic_order": "none"}, "notes_on_the_results": {"notes": ["By Löwdin's projections, Sb's valence shell holds 1.90 s and 2.70 p electrons, of which the p orbital along the axis of Vzz holds 0.66 electrons, and the two across it 1.02 each on average. These counts move charge from anions to cations, so they compare only between sites with like neighbours, and to about 0.03 electron. In our tests such counts followed large changes of a gradient, but not always those of about 10%. In a few test crystals an s electron was worth about −19 mm/s of shift, and a p electron +1."]}, "run_times": {"this_property": ["r²SCAN+rVV10 single point with electric field gradients, 2 runs (8 atoms): 19 s (800 k-points) and 21 s (2,025 k-points) on 16 vCPUs (Intel Xeon).", "r²SCAN+rVV10 single point (8 atoms, 392 k-points): 48 s on 4 vCPUs (Intel Xeon).", "Together these used 14 vCPU-minutes."]}}